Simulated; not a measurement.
{"material": "HfO2 with Sc on 3.12% of the cation sites and Ta on 3.12% of the cation sites, stress-free", "wanted": "its permittivity, stiffness and piezoelectric constants", "series": ["Fluorite oxides with 1 Sc on cation sites and 1 Ta on cation sites, in a cell of 32 formula units, stress-free: the host changes", "HfO2 with 1 X on cation sites and 1 Ta on cation sites, in a cell of 32 formula units, stress-free: the element X changes", "HfO2 with 1 Sc on cation sites and 1 X on cation sites, in a cell of 32 formula units, stress-free: the element X changes", "HfO2 with n Sc on cation sites and n Ta on cation sites, in a cell of 32 formula units, stress-free: the number n changes"], "method": "Plane-wave PAW DFT in our DFT code, at 0 K, in a neutral periodic cell of 32 formula units, Hf30ScTaO64, with a smooth cutoff centred at 570 eV (510 in HSE06). Structures were searched with the learned potential PET-MAD, and relaxed on the forces of r²SCAN+rVV10. The cations are in one fixed quasi-random arrangement. The search for the tetragonal phase leans against forms in which Hf and Zr lose their eighth bond, so such a form can lie lower. The cell's edges are relaxed and its angles held, but for the monoclinic one. Values in r²SCAN, PBEsol, LDA and HSE06 are each relaxed again in that functional, on its own lattice. Gaps are between the last filled and the first empty level on four k-points that include Γ, after a search for lower electronic states. Optical permittivities and Born charges are by perturbation theory, on k-points that our DFT code refines. The ions' harmonic response, the stiffness and the Berry phases are by finite differences on the k-point (¼, ¼, ¼), and in HSE06 on those four points.", "definitions": "Permittivities are relative and at fixed strain, stiffnesses are at fixed field, and piezoelectric constants are the proper ones. All are those of one domain, with no part from moving walls, hopping defects or a change of phase. Axes 1, 2 and 3 are x, y and z, which lie along or near each cell's a, b and c. In the polar phase a is the long axis, and c points along the polarisation as counted from the fluorite structure. The tetragonal phase has a cell like the fluorite's, and its fourfold axis is that of its largest shift, which is usually a. d33f is along c, with the plane across it clamped. A mean is a third of the trace. The effective polar frequency is that at which one vibration with all the Born charges' strength would give the ions' part of the permittivity. The shifts are means along axis 3, for a field or a strain along it, and linearity is tested only there. Coordinations are Hoppe's effective ones.", "known_errors": ["Mean errors of r²SCAN+rVV10 against measurements at room temperature, with marks that were set beforehand: monoclinic and polar fluorites' static permittivity, 17% on 4 values (mark 25%); bulk yttria-stabilised zirconia's static permittivity, 21% on 4 values (mark 20%) and 44% on 1 change with doping, which misses; doped tetragonal and cubic films' static permittivity, 41% on 6 values (mark 25%), which misses; yttria-stabilised zirconia's optical permittivity, 9% on 1 value (mark 10%).", "For HfO2 and its alloys alone, the sizes were off by these amounts: static permittivity −31 to +145% (8 values).", "For ZrO2 and its alloys alone, the sizes were off by these amounts: static permittivity −11 to +27% (6 values); optical permittivity +9% (1 value).", "Laboratories differ by up to about half on these permittivities. Stiffnesses, piezoelectric constants, strained films and uncompensated vacancies weren't checked against measurements.", "Against denser k-meshes, in one or two doped cells, the semilocal permittivities, stiffnesses and e33 moved by 0.2% at most, and the shears' e by under 2%, but the one k-point splits tetragonal HfO2's two equal principal values by up to 6%.", "In 16 polar cells VASP, along our DFT code's patterns of shifts, differed on average by 2.9% in the ions' part of ε33, 3.7% in e33 and 0.6% in C33.", "In 3 doped hafnias, the standard deviation between two or three quasi-random arrangements was 0 to 2% in the monoclinic phase's mean static permittivity, 1 to 5% in the polar one's, 18 to 39% in the tetragonal one's and 7 to 43% in e33.", "In 5 doped zirconias, the standard deviation between two or three quasi-random arrangements was 0 to 1% in the monoclinic phase's mean static permittivity, 1 to 10% in the polar one's, 2 to 7% in the tetragonal one's and 3 to 32% in e33."], "doubts": ["Some of these results are doubtful; see the notes after them."], "phases": {"polar orthorhombic (Pca2₁)": {"mean_static_permittivity": {"r²SCAN+rVV10": 21.3, "r²SCAN": 22.0, "PBEsol": 22.6, "LDA": 21.4, "HSE06": 21.1}, "static_permittivity_11_22_33": {"r²SCAN+rVV10": [19.0, 23.1, 21.6], "r²SCAN": [19.5, 24.0, 22.4], "PBEsol": [20.2, 25.1, 22.6], "LDA": [19.3, 23.7, 21.2], "HSE06": [18.6, 22.9, 21.8]}, "mean_optical_permittivity": {"r²SCAN+rVV10": 4.77, "r²SCAN": 4.74, "PBEsol": 5.18, "LDA": 5.2, "HSE06": 4.44}, "e33_C_per_m2": {"r²SCAN+rVV10": -1.38, "r²SCAN": -1.27, "PBEsol": -1.32, "LDA": -1.45, "HSE06": -1.3}, "e31_C_per_m2": {"r²SCAN+rVV10": -1.63, "r²SCAN": -1.92, "PBEsol": -1.6, "LDA": -1.31, "HSE06": -1.96}, "e32_C_per_m2": {"r²SCAN+rVV10": -1.46, "r²SCAN": -1.48, "PBEsol": -1.42, "LDA": -1.37, "HSE06": -1.43}, "e15_C_per_m2": {"r²SCAN+rVV10": -0.25, "r²SCAN": -0.31, "PBEsol": -0.24, "LDA": -0.17, "HSE06": -0.33}, "e24_C_per_m2": {"r²SCAN+rVV10": 0.64, "r²SCAN": 0.63, "PBEsol": 0.68, "LDA": 0.71, "HSE06": 0.54}, "d33_pm_per_V": {"r²SCAN+rVV10": -2.0, "r²SCAN": -1.5, "PBEsol": -1.9, "LDA": -2.5, "HSE06": -1.6}, "d31_pm_per_V": {"r²SCAN+rVV10": -2.7, "r²SCAN": -4.0, "PBEsol": -2.8, "LDA": -1.6, "HSE06": -4.2}, "d32_pm_per_V": {"r²SCAN+rVV10": -1.8, "r²SCAN": -1.7, "PBEsol": -1.9, "LDA": -1.8, "HSE06": -1.5}, "d15_pm_per_V": {"r²SCAN+rVV10": -2.5, "r²SCAN": -3.4, "PBEsol": -2.7, "LDA": -1.7, "HSE06": -3.6}, "d24_pm_per_V": {"r²SCAN+rVV10": 6.5, "r²SCAN": 6.6, "PBEsol": 7.6, "LDA": 7.4, "HSE06": 5.5}, "d33f_pm_per_V": {"r²SCAN+rVV10": -3.41, "r²SCAN": -3.12, "PBEsol": -3.41, "LDA": -3.61, "HSE06": -3.14}, "C11_C22_C33_GPa": {"r²SCAN+rVV10": [407, 417, 406], "r²SCAN": [382, 415, 408], "PBEsol": [389, 397, 388], "LDA": [429, 417, 402], "HSE06": [374, 421, 413]}, "C23_C13_C12_GPa": {"r²SCAN+rVV10": [134, 118, 156], "r²SCAN": [132, 109, 145], "PBEsol": [130, 117, 151], "LDA": [140, 134, 172], "HSE06": [132, 104, 142]}, "C44_C55_C66_GPa": {"r²SCAN+rVV10": [98, 99, 141], "r²SCAN": [96, 92, 136], "PBEsol": [90, 92, 133], "LDA": [96, 101, 144], "HSE06": [99, 91, 135]}, "Hill_bulk_and_shear_moduli_GPa": {"r²SCAN+rVV10": [227, 121], "r²SCAN": [219, 117], "PBEsol": [219, 113], "LDA": [237, 120], "HSE06": [218, 118]}, "gap_eV": {"r²SCAN+rVV10": 4.21, "r²SCAN": 4.22, "PBEsol": 3.72, "LDA": 3.71, "HSE06": 5.41}, "lattice_constants_A": {"r²SCAN+rVV10": [5.227, 5.013, 5.039], "r²SCAN": [5.243, 5.024, 5.055], "PBEsol": [5.224, 5.012, 5.037], "LDA": [5.178, 4.972, 4.993], "HSE06": [5.241, 5.028, 5.057]}, "what_explains_them_in_r²SCAN+rVV10": {"volume_per_cation_site_A3": 33.01, "density_g_per_cm3": 10.382, "by_element": {"Sc": {"coordination": 6.7, "bond_A": 2.159, "bader_charge_e": 2.14, "mean_born_charge_e": 4.03, "shift_against_O_pm_per_MV_per_cm": 0.77, "shift_against_O_pm_per_percent_of_strain": -1.08}, "Hf": {"coordination": 6.8, "bond_A": 2.131, "bader_charge_e": 2.73, "mean_born_charge_e": 5.21, "shift_against_O_pm_per_MV_per_cm": 0.67, "shift_against_O_pm_per_percent_of_strain": -1.02}, "Ta": {"coordination": 6.6, "bond_A": 2.045, "bader_charge_e": 3.04, "mean_born_charge_e": 6.21, "shift_against_O_pm_per_MV_per_cm": 0.62, "shift_against_O_pm_per_percent_of_strain": -0.92}, "O": {"coordination": 3.4, "bond_A": 2.127, "bader_charge_e": -1.36, "mean_born_charge_e": -2.6}}, "largest_shear_stress_that_the_held_shape_leaves_GPa": 0.2, "anions'_mean_polar_shift_A": 0.286, "effective_polar_frequency_per_cm": 311, "ions'_part_of_the_permittivity_33": {"linear": 16.9, "between fields of ±1 MV/cm": 16.9}, "with_the_ions_clamped": {"e33_C_per_m2": 0.63, "C33_GPa": 455}, "ions'_part_of_e33_C_per_m2": {"linear": -2.01, "between strains of ±0.5%": -2.01}}}, "tetragonal (P4₂/nmc)": {"mean_static_permittivity": {"r²SCAN+rVV10": 86.1, "r²SCAN": 34.7, "PBEsol": 96.1, "LDA": 69.6, "HSE06": 26.9}, "static_permittivity's_principal_values": {"r²SCAN+rVV10": [17.5, 107.3, 133.6], "r²SCAN": [18.7, 34.2, 51.3], "PBEsol": [18.8, 121.5, 148.1], "LDA": [18.5, 93.1, 97.2], "HSE06": [17.5, 23.5, 39.7]}, "mean_optical_permittivity": {"r²SCAN+rVV10": 4.78, "r²SCAN": 4.73, "PBEsol": 5.2, "LDA": 5.25, "HSE06": 4.39}, "gap_eV": {"r²SCAN+rVV10": 4.49, "r²SCAN": 4.46, "PBEsol": 4.0, "LDA": 3.89, "HSE06": 5.62}, "lattice_constants_A": {"r²SCAN+rVV10": [5.176, 5.047, 5.045], "r²SCAN": [5.196, 5.085, 5.061], "PBEsol": [5.169, 5.045, 5.043], "LDA": [5.1, 5.001, 4.999], "HSE06": [5.23, 5.096, 5.066]}, "share_of_Hf_and_Zr_with_eight_bonds_of_those_that_vacancies_allow": {"r²SCAN+rVV10": 0.97, "r²SCAN": 0.4, "PBEsol": 0.97, "LDA": 1.0, "HSE06": 0.3}, "no_value": {"r²SCAN+rVV10": "It's unstable against some strain, so nothing that rests on its stiffness is given."}, "what_explains_them_in_r²SCAN+rVV10": {"volume_per_cation_site_A3": 32.95, "density_g_per_cm3": 10.403, "by_element": {"Sc": {"coordination": 6.3, "bond_A": 2.157, "bader_charge_e": 2.14, "mean_born_charge_e": 4.02, "shift_against_O_pm_per_MV_per_cm": 18.05}, "Hf": {"coordination": 6.6, "bond_A": 2.135, "bader_charge_e": 2.74, "mean_born_charge_e": 5.28, "shift_against_O_pm_per_MV_per_cm": 17.98}, "Ta": {"coordination": 5.2, "bond_A": 1.978, "bader_charge_e": 3.02, "mean_born_charge_e": 6.14, "shift_against_O_pm_per_MV_per_cm": 19.56}, "O": {"coordination": 3.3, "bond_A": 2.13, "bader_charge_e": -1.36, "mean_born_charge_e": -2.63}}, "largest_shear_stress_that_the_held_shape_leaves_GPa": 0.6, "anions'_mean_tetragonal_shift_along_a_b_c_A": [0.27, 0.02, 0.02], "effective_polar_frequency_per_cm": 140, "ions'_part_of_the_permittivity_33": {"linear": 121.2, "between fields of ±1 MV/cm": 420.0}}}, "monoclinic (P2₁/c)": {"mean_static_permittivity": {"r²SCAN+rVV10": 17.6, "r²SCAN": 17.9, "PBEsol": 18.5, "LDA": 17.7, "HSE06": 17.2}, "static_permittivity's_principal_values": {"r²SCAN+rVV10": [14.3, 18.3, 20.0], "r²SCAN": [14.7, 18.6, 20.4], "PBEsol": [15.1, 19.1, 21.2], "LDA": [14.4, 18.4, 20.4], "HSE06": [14.5, 17.7, 19.5]}, "mean_optical_permittivity": {"r²SCAN+rVV10": 4.61, "r²SCAN": 4.58, "PBEsol": 4.99, "LDA": 5.02, "HSE06": 4.29}, "Hill_bulk_and_shear_moduli_GPa": {"r²SCAN+rVV10": [191, 104]}, "gap_eV": {"r²SCAN+rVV10": 4.13, "r²SCAN": 4.1, "PBEsol": 3.6, "LDA": 3.61, "HSE06": 5.25}, "lattice_constants_A": {"r²SCAN+rVV10": [5.256, 5.085, 5.178], "r²SCAN": [5.29, 5.108, 5.176], "PBEsol": [5.267, 5.092, 5.169], "LDA": [5.209, 5.043, 5.136], "HSE06": [5.298, 5.121, 5.168]}, "what_explains_them_in_r²SCAN+rVV10": {"angles_deg": [90.0, 90.0, 99.3], "volume_per_cation_site_A3": 34.14, "density_g_per_cm3": 10.038, "by_element": {"Sc": {"coordination": 6.6, "bond_A": 2.149, "bader_charge_e": 2.13, "mean_born_charge_e": 3.97, "shift_against_O_pm_per_MV_per_cm": 0.55}, "Hf": {"coordination": 6.7, "bond_A": 2.125, "bader_charge_e": 2.72, "mean_born_charge_e": 5.15, "shift_against_O_pm_per_MV_per_cm": 0.49}, "Ta": {"coordination": 6.6, "bond_A": 2.042, "bader_charge_e": 3.04, "mean_born_charge_e": 6.16, "shift_against_O_pm_per_MV_per_cm": 0.52}, "O": {"coordination": 3.4, "bond_A": 2.123, "bader_charge_e": -1.36, "mean_born_charge_e": -2.57}}, "largest_shear_stress_that_the_held_shape_leaves_GPa": 0.2, "effective_polar_frequency_per_cm": 346, "ions'_part_of_the_permittivity_33": {"linear": 13.6, "between fields of ±1 MV/cm": 13.6}}}}, "changes": {"from": "HfO2, stress-free", "the polar phase's mean static permittivity": {"r²SCAN+rVV10": 0.4, "r²SCAN": 0.4, "PBEsol": 0.3, "LDA": 0.3, "HSE06": 0.3, "methods_agree_on_the_sign": "yes"}, "the polar phase's e33, in C/m²": {"r²SCAN+rVV10": 0.02, "r²SCAN": 0.0, "PBEsol": 0.02, "LDA": 0.02, "HSE06": 0.0, "methods_agree_on_the_sign": "too close to tell"}, "the polar phase's d33 with its plane clamped, in pm/V": {"r²SCAN+rVV10": 0.01, "r²SCAN": -0.02, "PBEsol": 0.01, "LDA": 0.03, "HSE06": -0.03, "methods_agree_on_the_sign": "too close to tell"}, "the tetragonal phase's mean static permittivity": {"r²SCAN+rVV10": 6.5, "r²SCAN": -87.4, "PBEsol": 10.7, "LDA": 13.4, "HSE06": -54.4, "methods_agree_on_the_sign": "no"}, "the monoclinic phase's mean static permittivity": {"r²SCAN+rVV10": 0.3, "r²SCAN": 0.3, "PBEsol": 0.3, "LDA": 0.2, "HSE06": 0.2, "methods_agree_on_the_sign": "too close to tell"}}, "r²SCAN+rVV10_structure_of_the_polar_phase": {"cell_A": [[10.454, 0.0, 0.0], [0.0, 10.026, 0.0], [0.0, 0.0, 10.079]], "fractional_positions": {"Sc": "0.9839 0.9920 0.9991", "Hf": "0.9830 0.9911 0.5007; 0.0167 0.7611 0.7518; 0.0152 0.7610 0.2491; 0.9843 0.4910 0.0001; 0.9848 0.4913 0.4993; 0.0170 0.2561 0.7489; 0.0170 0.2565 0.2476; 0.7681 0.9904 0.7520; 0.7678 0.9918 0.2490; 0.7369 0.7612 0.0034; 0.7333 0.7597 0.5003; 0.7663 0.4914 0.2493; 0.7335 0.2559 0.0016; 0.7344 0.2582 0.4989; 0.4843 0.9903 0.9997; 0.4835 0.9924 0.5001; 0.5146 0.7589 0.7485; 0.5163 0.7594 0.2501; 0.4832 0.4919 0.0006; 0.4831 0.4928 0.4990; 0.5164 0.2583 0.7511; 0.5154 0.2591 0.2503; 0.2655 0.9902 0.7515; 0.2654 0.9904 0.2492; 0.2323 0.7603 0.0004; 0.2323 0.7587 0.4994; 0.2663 0.4903 0.7502; 0.2654 0.4916 0.2495; 0.2320 0.2570 0.0007; 0.2342 0.2586 0.4994", "Ta": "0.7674 0.4909 0.7509", "O": "0.8671 0.8502 0.8735; 0.8821 0.8542 0.6250; 0.8671 0.8555 0.3763; 0.8790 0.8516 0.1268; 0.9304 0.5845 0.8126; 0.8123 0.5868 0.5761; 0.9325 0.5905 0.3208; 0.8158 0.5879 0.0671; 0.8612 0.3593 0.8713; 0.8822 0.3575 0.6269; 0.8665 0.3556 0.3749; 0.8833 0.3549 0.1232; 0.9323 0.0903 0.8154; 0.8148 0.0892 0.5687; 0.9340 0.0896 0.3206; 0.8150 0.0901 0.0711; 0.6184 0.8893 0.8749; 0.6327 0.8959 0.6252; 0.6172 0.8949 0.3756; 0.6319 0.8966 0.1252; 0.6874 0.6513 0.8127; 0.5645 0.6626 0.5668; 0.6842 0.6606 0.3191; 0.5675 0.6611 0.0676; 0.6208 0.3998 0.8721; 0.6386 0.3988 0.6285; 0.6165 0.3956 0.3763; 0.6323 0.3947 0.1248; 0.6825 0.1597 0.8204; 0.5651 0.1642 0.5682; 0.6837 0.1617 0.3185; 0.5642 0.1621 0.0673; 0.3680 0.8535 0.8748; 0.3824 0.8546 0.6252; 0.3668 0.8549 0.3752; 0.3838 0.8545 0.1247; 0.4347 0.5893 0.8182; 0.3151 0.5894 0.5688; 0.4339 0.5894 0.3184; 0.3164 0.5896 0.0683; 0.3685 0.3543 0.8751; 0.3852 0.3558 0.6247; 0.3667 0.3556 0.3749; 0.3819 0.3546 0.1251; 0.4353 0.0875 0.8173; 0.3152 0.0887 0.5683; 0.4346 0.0890 0.3186; 0.3166 0.0875 0.0672; 0.1194 0.8947 0.8747; 0.1317 0.8950 0.6255; 0.1165 0.8960 0.3759; 0.1348 0.8913 0.1276; 0.1815 0.6581 0.8192; 0.0638 0.6615 0.5683; 0.1831 0.6606 0.3190; 0.0642 0.6603 0.0674; 0.1153 0.3937 0.8745; 0.1339 0.3955 0.6241; 0.1164 0.3948 0.3743; 0.1325 0.3975 0.1242; 0.1856 0.1619 0.8167; 0.0651 0.1622 0.5677; 0.1852 0.1612 0.3183; 0.0676 0.1620 0.0698"}}, "notes_on_the_results": {"doubts": ["In r²SCAN and HSE06 the tetragonal cell has distorted with the cell's own period, and only 30 to 40% of the Hf and Zr that could have eight bonds keep them. That can halve its permittivity. The other methods are in a less distorted form.", "In r²SCAN+rVV10 the tetragonal cell would deform if it were wholly free, so its permittivity is only that of a held cell. The other methods weren't tested for that.", "The tetragonal phase's ions don't respond linearly to fields of ±1 MV/cm in r²SCAN+rVV10, so its linear values may hold only for much smaller ones.", "The methods disagree widely on the tetragonal phase's mean static permittivity: from 26.9 to 96.1."]}, "run_times": ["one phase's search with PET-MAD, and its r²SCAN+rVV10 relaxations in our DFT code, 6 runs (96 atoms): 108 to 874 s each on 8 vCPUs (AMD EPYC).", "r²SCAN+rVV10 relaxations and responses to fields and strains, for 3 phases, in our DFT code (96 atoms): 3,600 s on 16 vCPUs (AMD EPYC).", "the phases relaxed again in r²SCAN, in our DFT code, with steps from PET-MAD (96 atoms): 205 s on 8 vCPUs (AMD EPYC).", "r²SCAN relaxations and responses to fields and strains, for 3 phases, in our DFT code (96 atoms): 1,950 s on 16 vCPUs (AMD EPYC).", "the phases relaxed again in PBEsol, in our DFT code, with steps from PET-MAD (96 atoms): 99 s on 8 vCPUs (AMD EPYC).", "PBEsol relaxations and responses to fields and strains, for 3 phases, in our DFT code (96 atoms): 1,752 s on 16 vCPUs (AMD EPYC).", "the phases relaxed again in LDA, in our DFT code, with steps from PET-MAD (96 atoms): 136 s on 8 vCPUs (AMD EPYC).", "LDA relaxations and responses to fields and strains, for 3 phases, in our DFT code (96 atoms): 1,514 s on 16 vCPUs (AMD EPYC).", "HSE06 relaxations and responses to fields and strains, for 3 phases, in our DFT code (96 atoms): 475 s on one H200."]}